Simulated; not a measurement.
{"formula": "Zn3(PO4)2", "space_group": "P-1", "property": "orbital make-up of the electronic states", "method": {"name": "r²SCAN, with Löwdin's projections of the states", "program": "our DFT code", "known_error": "In our tests on 61 crystals, our DFT code and VASP agreed within 0.05 eV on a centre and 1 point on a share nine times in ten, but another choice of orbitals often changes a share by 10 to 60% of itself, and typically moves a centre by 0.1 eV, or by 0.3 for an early metal's d and 0.7 for a metal's p."}, "notes": ["Our DFT code projects the states on free atoms' orbitals, made orthogonal by Löwdin's method, and our own script averages over energy, so counts and shares are approximate.", "A shell's centre is the mean energy of the middle 80% of its filled states, over all its element's atoms, and its marks are the means around their 10% and 90% points. Its count includes its share of the bonds, so a formally empty shell has one too.", "What a shell has below the lowest energy that is counted, as in the 2s bands of N, O and F, is left out, so its count can be short.", "In our tests against measurement (in arXiv:1505.05245 and arXiv:2007.11150), r²SCAN put the d states of Zn and Cd 1.6 to 3.2 eV too high.", "Energies are from the valence-band top, and states are counted down to −12 eV, or −17 for Zn 3d. A shell may have gaps between its marks, so its centre is a mean and needn't be a level. Weight in a distant band can pull a mark far out, and the centre too.", "The shares of the highest filled and the lowest empty state are means over any states that are degenerate with them. Those within 0.3 eV can differ, since a flatter band nearby can outweigh that state.", "The remaining notes are on the crystal's structure and ground state.", "The gap in r²SCAN is typically 20 to 30% too narrow, by our tests."], "caution": "Some of these results are doubtful; see the notes after them.", "values": {"filled_shells": {"Zn 3d": {"electrons_per_atom": 9.9, "centre_eV": -4.33, "lower_mark_eV": -5.7, "upper_mark_eV": -2.3}, "P 3p": {"electrons_per_atom": 1.0, "centre_eV": -5.45, "lower_mark_eV": -6.9, "upper_mark_eV": -2.5}, "O 2p": {"electrons_per_atom": 5.2, "centre_eV": -3.26, "lower_mark_eV": -6.9, "upper_mark_eV": -0.7}}, "shares_within_0.3_eV_of_the_valence_band_top_percent": {"O 2p": 81, "Zn 3d": 17, "the rest": 2}, "shares_within_0.3_eV_of_the_conduction_band_bottom_percent": {"O 2p": 4, "Zn 3d": 1, "the rest": 95}, "shares_of_the_highest_filled_state_percent": {"O 2p": 81, "Zn 3d": 18, "the rest": 1}, "shares_of_the_lowest_empty_state_percent": {"O 2p": 2, "Zn 3d": 1, "the rest": 97}}, "structure": {"cell": {"a": 4.937, "b": 5.146, "c": 6.499, "alpha": 72.64, "beta": 86.34, "gamma": 67.51}, "sites": [["Zn", "1a", 0, 0, 0], ["Zn", "2i", 0.2859, 0.2448, 0.3113], ["P", "2i", 0.3524, 0.3654, 0.7749], ["O", "2i", 0.136, 0.6776, 0.669], ["O", "2i", 0.2364, 0.2274, 0.9902], ["O", "2i", 0.3462, 0.6261, 0.1797], ["O", "2i", 0.3944, 0.1626, 0.6311]], "relaxed_in": "r²SCAN", "starting_structure": "a calculated one from the Open Quantum Materials Database"}, "ground_state": {"method": "r²SCAN", "program": "our DFT code", "energy_above_hull_meV_per_atom": 14, "magnetic_order": "none"}, "notes_on_the_results": {"notes": ["The rest of the states lies in shells that aren't named, such as most elements' outer s, or in no orbital, as between the atoms. At the conduction-band bottom it is so large that the named shells are a poor description. Most metals' empty p shells aren't projected on, so their neighbours' counts and shares take in part of that weight.", "The remaining notes are on the crystal's structure and ground state.", "The crystal lies 14 meV per atom above another structure of this formula, a measured one (COD 1534346) in space group C2/c."]}, "run_times": {"this_property": ["Our DFT code, r²SCAN single point with density of states (13 atoms, 144 k-points, 1,296-point k-mesh for the density of states): 28 s on 16 vCPUs (AMD EPYC)."]}}